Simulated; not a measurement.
{"formula": "Zr2AuGe2", "space_group": "P4/mbm", "property": "plasma frequency and Fermi velocity", "method": {"name": "r²SCAN", "program": "The DFT code and BoltzTraP2 26.3.1", "known_error": "In our tests on 28 metals, its plasma frequencies missed the measured ones by 13% in the median and were mostly too high, most of all in the magnets Fe and FeSn, at 1.7 and 2.6 times the measured."}, "notes": ["BoltzTraP2 interpolated the bands from 288 irreducible k-points. The sums over the Fermi surface are at 300 K, without spin–orbit coupling. The plasma frequency is Drude's, unscreened. All electrons are taken to have one mean free path λ, which isn't calculated. Correlations that make electrons heavier are left out."], "structure": {"cell": {"a": 6.861, "c": 3.91}, "sites": [["Zr", "4g", 0.1783, 0.6783, 0], ["Au", "2b", 0, 0, 0.5], ["Ge", "4h", 0.3733, 0.8733, 0.5]], "relaxed_in": "r²SCAN", "starting_structure": "a calculated one from the Alexandria database"}, "values": {"plasma_frequency_eV": 2.71, "rms_fermi_velocity_1e5_m_per_s": 3.99, "resistivity_times_mean_free_path_1e-16_ohm_m2": 28.5, "lowest_plasma_frequency_eV": 2.04, "highest_plasma_frequency_eV": 3.7, "resistivity_times_mean_free_path_along_best_axis_1e-16_ohm_m2": 16.0, "resistivity_times_mean_free_path_along_worst_axis_1e-16_ohm_m2": 46.9}, "ground_state": {"method": "r²SCAN", "program": "dft", "energy_above_hull_meV_per_atom": 74, "magnetic_order": "none"}, "notes_on_the_results": {"notes": ["The plasma frequency is 2.04 eV in the ab plane and 3.70 along c, with a root mean square of 2.71. On their own k-mesh, these sums have 0.33 states per eV and atom at the Fermi level.", "The resistivity times λ is 46.9 × 10⁻¹⁶ Ω m² in the ab plane and 16.0 along c, with a harmonic mean of 28.5."]}, "run_times": {"this_property": ["r²SCAN single point with band energies (10 atoms, 224 k-points, bands at 54 k-points): 19 s on 4 vCPUs (AMD EPYC).", "r²SCAN single point with band energies, 4 runs (10 atoms, 224 k-points): from 9 s (bands at 120 k-points) to 18 s (bands at 320 k-points) on 16 vCPUs (AMD EPYC), summing to 51 s.", "BoltzTraP2, band interpolation and Boltzmann transport, 3 runs (10 atoms, 6 bands): from 3 s (54 irreducible k-points) to 3 s (288 irreducible k-points) on 4 vCPUs (Intel Xeon), summing to 9 s.", "Together these used 15 vCPU-minutes."]}}